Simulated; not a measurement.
{"formula": "LaIr2SnP", "space_group": "P4/nmm", "property": "Mössbauer parameters", "of": {"nucleus": "119Sn"}, "method": {"name": "r²SCAN", "program": "dft", "known_error": "In our tests its isomer shifts missed 27 measured ones by 0.12 mm/s on average, and its splittings were typically a quarter off, and too large for tin(II)."}, "notes": ["The parameters are for atoms at rest. Velocities are for the γ ray of 23.87 keV. The splitting has the sign of eQVzz, for the excited level's tabulated quadrupole moment Q of −132 mb (Stone, IAEA, INDC(NDS)-0833, 2021).", "The isomer shift is against CaSnO₃ or SnO₂, from the density at the nucleus by a straight line that is fitted to the measured shifts of 27 sites. How well it ranks similar crystals hasn't been tested.", "Spin–orbit coupling is left out, which can move the gradients at and beside Ir and Sn. In our tests it moved some heavy elements' by next to nothing, and Bi's in Bi₂Se₃ by over half."], "values": {"sites": {"Sn": {"isomer_shift_mm_per_s": 1.62, "quadrupole_splitting_mm_per_s": 0.88, "Vzz_1e21_V_per_m2": -10.7, "asymmetry": 0, "Vzz_axis": "along c"}}}, "structure": {"origin_choice": 2, "cell": {"a": 4.165, "c": 10.934}, "sites": [["La", "2c", 0.25, 0.25, 0.2337], ["Ir", "2a", 0.75, 0.25, 0], ["Ir", "2c", 0.25, 0.25, 0.6697], ["Sn", "2b", 0.75, 0.25, 0.5], ["P", "2c", 0.25, 0.25, 0.8774]], "relaxed_in": "r²SCAN", "starting_structure": "a calculated one from the Open Quantum Materials Database"}, "ground_state": {"method": "r²SCAN", "program": "dft", "energy_above_hull_meV_per_atom": 32, "magnetic_order": "none"}, "notes_on_the_results": {"notes": ["By Löwdin's projections, Sn's valence shell holds 1.31 s and 2.78 p electrons, of which the p orbital along the axis of Vzz holds 1.03 electrons, and the two across it 0.87 each on average. These counts move charge from anions to cations, so they compare only between sites with like neighbours, and to about 0.03 electron. In our tests an imbalance of under 0.2 electron followed the gradient poorly. In a few test crystals an s electron was worth about +3.6 mm/s of shift, and a p electron −0.4."]}, "run_times": {"this_property": ["r²SCAN single point with electric field gradients (10 atoms, 2,000 k-points): 12 s on 16 vCPUs (AMD EPYC).", "r²SCAN single point with electric field gradients (10 atoms, 968 k-points): 55 s on 4 vCPUs (Intel Xeon).", "r²SCAN single point (10 atoms, 432 k-points): 43 s on 4 vCPUs (Intel Xeon).", "Together these used 9.7 vCPU-minutes."]}}